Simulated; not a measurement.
{"material": "amorphous SiO₂/largely crystalline HfO₂ with an oxide layer of 75% Al and 25% Ho", "family": "dipole layers between amorphous silica and largely crystalline hafnia", "design": {"dopant": "Al", "codopant": "Ho", "share": 25}, "added_cations_1e14_per_cm2": {"Al": 5.44, "Ho": 1.81}, "method": "Learned potentials made this structure. NEP89 quenched the two films, and PET-MAD relaxed them, and then, with every mass set to 25 u, melted the middle of the stack at 5000 K, held it at 3200 K for 4.5 ps, cooled it to 1400 K in 9 ps and then to 100 K, and relaxed it. r²SCAN in our DFT code at 500 eV (PAW, Γ point, dipole correction) then relaxed it for up to 12 steps, towards 0.12 eV/Å. Atoms tagged 0 stayed where the potentials put them, and those tagged 2 moved as one body. The undoped stacks' and crystalline oxides' values were calculated beforehand in our DFT code, with the same PAW files. A threshold shift is the vacuum step of a blank, which is the same stack with a layer of HfO₂, less this stack's. The learned potential is poor for open 4f shells, so it melted Y in place of Ho, and only the DFT relaxation tells the two apart. There Ho is trivalent, with its 4f electrons held in the core, so their levels are left out of the gap.", "check_against_measurements": "This method missed its check: for six elements, differences between mean shifts were 0.32 V off, where 0.25 was allowed and predicting no change gives 0.44. That supports a large change's direction, and not its size. The other quantities are unchecked. Measured with Al alone, in other stacks: +40 mV for each 10¹⁴/cm² (Suarez-Segovia et al., IEEE Electron Device Letters), and +0.12 V for 0.56 nm of its oxide (Zheng et al., IEEE Transactions on Electron Devices, 2022). No measured shift was compared for Ho.", "limits": "There is no silicon channel, gate metal or fixed charge, and the layer was put at the interface by hand. The potentials have no explicit long-range electrostatics. PET-MAD's energies favour large dipoles more than r²SCAN's do, so it probably exaggerates differences between layers. The slab's free faces can set its gap. The melt's height is fixed by an assumed volume for each oxide, which the added thickness mostly repeats.", "note": "This is one small glass. Its step scatters from glass to glass by 0.6 to 1.2 V, depending on the layer, so only the mean of many is a prediction. A state's shares are as our DFT code divides it among the atoms, and another division would give other shares.", "caution": "Some of these results are doubtful; see the notes after them.", "zero_of_the_shifts": "The blank only adds HfO₂ to HfO₂, which should shift nothing, yet its vacuum step lies 0.26 ± 0.05 V from that of the stack with no layer, for an unknown cause. So the zero of these shifts is unsure by about that much, and those from the blank were mostly more negative than the measured ones.", "threshold_shift_of_all_cells_V": {"mean": 0.084, "standard_error": 0.072, "cells": 127, "mean_from_the_stack_with_no_layer": 0.348}, "r2SCAN": {"vacuum_step_hafnia_less_silica_eV": -2.515, "slab_gap_eV": 3.894, "highest_filled_state_shares": {"O": 0.94, "Si": 0.04, "Hf": 0.0, "Ho": 0.01, "Al": 0.01}, "lowest_empty_state_shares": {"O": 0.4, "Si": 0.0, "Hf": 0.6, "Ho": 0.0, "Al": 0.0}, "threshold_shift_V": 0.944, "largest_force_left_eV_per_angstrom": 0.11, "dopants": {"Al": {"effective_coordination_number": 4.04, "oxygen_bond_angstrom": 1.775, "share_of_its_oxygens_on_Si": 0.42, "share_of_its_oxygens_on_Hf": 0.37}, "Ho": {"effective_coordination_number": 5.93, "oxygen_bond_angstrom": 2.296, "share_of_its_oxygens_on_Si": 0.54, "share_of_its_oxygens_on_Hf": 0.46}}, "Si_O_Si_bridges": 41, "oxygens_on_one_Si": 14, "O_O_bonds": 0}, "structure_from_the_learned_potentials": {"cell_angstrom": [10.5, 10.5, 29.0], "elements": "O Si Si O O Si Si O O Si O O O O O O Si Si O O O O O Si O O O O O Si O O Si Si Si O O O O O Si O Si O O Si O Si O O O O O O Si Si Si O Si O Si O O O O O Si Si Si O O O O O O O Hf O O Hf Hf O Hf O Hf O O Hf O O O Hf O O Hf O Hf O O Hf O O O O Hf O O O Hf Hf O O O Hf O Hf O Hf O O O Hf O Hf O Hf O O O Hf O O Hf O O Hf O Hf O O O Hf O O Ho Ho O Al Al O O O O O O Al O O Al Al O O O Al", "tags": "01110110100100100000110011110000010110001101001101000110001101001101100012212112121121211212222111121122221221122221211121122112121112212211212211111111111111111111", "positions_angstrom": [[3.617, 1.126, 7.531], [1.314, 1.071, 16.122], [10.255, 2.982, 11.267], [9.396, 1.755, 10.568], [2.63, 7.328, 5.705], [6.841, 5.663, 11.925], [2.684, 1.777, 11.444], [6.095, 4.151, 5.942], [8.084, 5.607, 10.92], [1.507, 3.139, 6.327], [9.418, 0.23, 6.158], [1.995, 8.47, 10.09], [2.141, 4.634, 6.088], [0.182, 6.115, 6.15], [6.012, 2.829, 10.311], [10.441, 2.784, 5.995], [6.279, 2.517, 6.132], [1.749, 6.162, 6.481], [7.219, 9.412, 7.01], [8.988, 1.961, 8.081], [6.13, 1.602, 12.64], [0.436, 1.242, 14.814], [2.459, 2.173, 5.431], [8.832, 9.543, 7.111], [5.648, 6.459, 11.113], [4.487, 8.641, 11.208], [10.44, 6.652, 11.289], [9.016, 6.033, 16.411], [9.32, 8.074, 6.715], [2.61, 7.685, 8.8], [4.846, 8.746, 6.471], [6.202, 2.205, 7.731], [6.778, 5.261, 6.932], [0.243, 7.662, 12.537], [9.443, 6.507, 7.086], [2.342, 0.216, 11.838], [9.686, 3.233, 12.73], [1.699, 2.822, 7.922], [9.465, 6.393, 8.718], [7.808, 2.2, 5.68], [10.178, 4.891, 16.191], [7.056, 6.658, 13.207], [3.26, 8.761, 6.248], [10.176, 4.26, 10.249], [5.09, 1.649, 5.415], [9.194, 1.832, 6.457], [3.124, 1.514, 9.929], [1.38, 9.806, 10.828], [9.324, 9.931, 8.61], [9.587, 7.637, 13.689], [3.969, 6.852, 9.114], [2.619, 8.9, 7.726], [6.53, 4.688, 8.432], [0.735, 0.341, 9.723], [5.535, 2.84, 11.869], [3.077, 2.262, 8.558], [6.088, 8.315, 7.378], [6.265, 6.781, 6.887], [9.562, 5.758, 10.25], [0.723, 1.781, 17.522], [3.602, 1.123, 5.9], [3.9, 2.664, 12.076], [8.343, 5.433, 6.587], [1.749, 6.509, 8.088], [0.309, 9.152, 11.872], [2.609, 7.287, 16.349], [5.746, 3.326, 8.809], [9.739, 0.902, 9.222], [5.035, 7.627, 10.115], [5.972, 8.356, 9.01], [3.092, 10.142, 5.398], [4.138, 3.494, 8.658], [9.38, 2.303, 19.604], [0.246, 7.888, 21.579], [0.295, 9.639, 23.534], [6.765, 9.671, 20.021], [1.66, 9.637, 22.059], [1.37, 9.975, 16.564], [6.371, 8.044, 17.759], [6.909, 2.63, 22.077], [10.176, 8.206, 19.548], [5.498, 0.885, 21.589], [6.034, 4.284, 19.172], [1.459, 2.814, 19.839], [9.501, 4.382, 23.169], [1.411, 5.93, 19.951], [8.353, 9.635, 23.599], [9.953, 4.309, 19.582], [9.265, 6.3, 19.627], [8.021, 4.38, 21.79], [6.01, 0.432, 18.008], [6.909, 6.132, 22.077], [3.096, 9.635, 23.593], [8.355, 6.135, 23.599], [1.66, 2.636, 22.056], [0.345, 4.659, 17.743], [2.071, 6.09, 18.11], [6.015, 8.056, 15.292], [8.584, 9.128, 15.391], [6.912, 9.632, 22.073], [9.443, 10.116, 19.636], [1.377, 9.61, 19.875], [5.539, 2.631, 23.549], [5.494, 4.38, 21.591], [1.659, 6.137, 22.059], [2.775, 7.888, 21.775], [2.719, 1.898, 16.108], [8.024, 7.882, 21.785], [9.499, 7.884, 23.169], [0.511, 1.014, 19.419], [7.998, 4.399, 18.676], [5.495, 7.876, 21.59], [8.354, 2.63, 23.602], [9.501, 0.884, 23.168], [5.54, 6.129, 23.55], [2.699, 9.249, 18.066], [0.244, 4.386, 21.577], [5.426, 8.093, 19.553], [6.924, 9.318, 13.099], [3.776, 7.205, 18.589], [0.296, 2.637, 23.534], [2.624, 2.809, 17.886], [4.085, 9.538, 19.691], [4.242, 4.385, 23.171], [5.539, 9.633, 23.54], [7.857, 6.467, 18.04], [8.624, 0.81, 17.308], [2.778, 0.885, 21.773], [6.468, 6.218, 19.901], [4.243, 7.884, 23.171], [4.417, 2.938, 18.928], [1.627, 7.344, 13.363], [7.899, 0.808, 19.084], [2.774, 4.389, 21.775], [0.295, 6.135, 23.535], [4.736, 6.967, 16.44], [0.249, 0.89, 21.577], [4.244, 0.884, 23.169], [9.686, 3.577, 15.511], [8.401, 1.232, 14.245], [8.026, 0.883, 21.782], [4.833, 0.956, 19.497], [3.097, 2.636, 23.586], [3.097, 6.138, 23.59], [5.105, 7.869, 13.112], [10.319, 8.096, 16.074], [6.466, 0.243, 15.412], [8.241, 0.318, 15.736], [6.871, 0.49, 13.647], [4.046, 6.382, 14.53], [5.905, 5.474, 17.45], [6.162, 4.269, 12.409], [3.126, 4.655, 17.337], [1.338, 2.656, 11.474], [1.009, 7.888, 18.077], [7.877, 8.134, 14.018], [4.241, 9.156, 16.808], [6.664, 2.366, 19.904], [9.727, 2.391, 14.231], [5.919, 9.585, 16.613], [8.992, 8.152, 17.91], [2.927, 0.827, 18.597], [0.849, 5.746, 15.454], [2.298, 6.522, 14.75]]}, "structure_after_r2SCAN": {"cell_angstrom": [10.5, 10.5, 29.0], "elements": "O Si Si O O Si Si O O Si O O O O O O Si Si O O O O O Si O O O O O Si O O Si Si Si O O O O O Si O Si O O Si O Si O O O O O O Si Si Si O Si O Si O O O O O Si Si Si O O O O O O O Hf O O Hf Hf O Hf O Hf O O Hf O O O Hf O O Hf O Hf O O Hf O O O O Hf O O O Hf Hf O O O Hf O Hf O Hf O O O Hf O Hf O Hf O O O Hf O O Hf O O Hf O Hf O O O Hf O O Ho Ho O Al Al O O O O O O Al O O Al Al O O O Al", "tags": "01110110100100100000110011110000010110001101001101000110001101001101100012212112121121211212222111121122221221122221211121122112121112212211212211111111111111111111", "positions_angstrom": [[3.617, 1.126, 7.531], [1.188, 1.004, 15.904], [10.194, 2.969, 11.214], [9.357, 1.712, 10.56], [2.63, 7.328, 5.705], [6.821, 5.604, 11.888], [2.619, 1.78, 11.433], [6.095, 4.151, 5.942], [8.065, 5.529, 10.894], [1.507, 3.139, 6.327], [9.418, 0.23, 6.158], [1.975, 8.467, 10.082], [2.141, 4.634, 6.088], [0.182, 6.115, 6.15], [5.988, 2.826, 10.306], [10.441, 2.784, 5.995], [6.279, 2.517, 6.132], [1.749, 6.162, 6.481], [7.219, 9.412, 7.01], [8.988, 1.961, 8.081], [5.992, 1.548, 12.56], [0.324, 1.224, 14.6], [2.459, 2.173, 5.431], [8.832, 9.543, 7.111], [5.665, 6.458, 11.079], [4.44, 8.61, 11.188], [10.404, 6.608, 11.232], [8.914, 6.001, 16.213], [9.32, 8.074, 6.715], [2.61, 7.685, 8.8], [4.846, 8.746, 6.471], [6.202, 2.205, 7.731], [6.778, 5.261, 6.932], [0.187, 7.663, 12.428], [9.443, 6.507, 7.086], [2.279, 0.218, 11.826], [9.563, 3.28, 12.64], [1.699, 2.822, 7.922], [9.465, 6.393, 8.718], [7.808, 2.2, 5.68], [10.038, 4.823, 15.988], [7.03, 6.578, 13.182], [3.26, 8.761, 6.248], [10.154, 4.218, 10.166], [5.09, 1.649, 5.415], [9.194, 1.832, 6.457], [3.101, 1.52, 9.934], [1.346, 9.813, 10.786], [9.324, 9.931, 8.61], [9.53, 7.633, 13.581], [3.969, 6.852, 9.114], [2.619, 8.9, 7.726], [6.53, 4.688, 8.432], [0.743, 0.366, 9.677], [5.447, 2.831, 11.837], [3.077, 2.262, 8.558], [6.088, 8.315, 7.378], [6.265, 6.781, 6.887], [9.532, 5.708, 10.207], [0.59, 1.706, 17.304], [3.602, 1.123, 5.9], [3.814, 2.704, 12.063], [8.343, 5.433, 6.587], [1.749, 6.509, 8.088], [0.221, 9.154, 11.773], [2.468, 7.197, 16.155], [5.746, 3.326, 8.809], [9.73, 0.898, 9.203], [5.03, 7.628, 10.094], [5.972, 8.356, 9.01], [3.092, 10.142, 5.398], [4.138, 3.494, 8.658], [9.232, 2.243, 19.404], [0.066, 7.828, 21.365], [0.115, 9.58, 23.32], [6.585, 9.62, 19.819], [1.48, 9.578, 21.845], [1.228, 9.901, 16.336], [6.238, 7.984, 17.582], [6.729, 2.571, 21.864], [10.026, 8.142, 19.327], [5.318, 0.826, 21.375], [5.892, 4.214, 18.927], [1.31, 2.743, 19.624], [9.321, 4.322, 22.956], [1.265, 5.873, 19.747], [8.173, 9.575, 23.385], [9.796, 4.243, 19.365], [9.111, 6.237, 19.42], [7.841, 4.321, 21.577], [5.866, 0.356, 17.797], [6.729, 6.072, 21.863], [2.916, 9.576, 23.38], [8.175, 6.075, 23.385], [1.48, 2.577, 21.842], [0.207, 4.601, 17.539], [1.927, 6.018, 17.903], [5.89, 7.999, 15.148], [8.465, 9.07, 15.27], [6.732, 9.573, 21.859], [9.283, 10.051, 19.433], [1.215, 9.555, 19.656], [5.359, 2.571, 23.336], [5.314, 4.321, 21.377], [1.479, 6.078, 21.845], [2.595, 7.828, 21.561], [2.598, 1.823, 15.902], [7.844, 7.823, 21.572], [9.319, 7.824, 22.955], [0.35, 0.952, 19.194], [7.857, 4.332, 18.459], [5.315, 7.817, 21.376], [8.174, 2.571, 23.389], [9.321, 0.825, 22.954], [5.36, 6.07, 23.336], [2.551, 9.178, 17.849], [0.064, 4.326, 21.364], [5.266, 8.017, 19.344], [6.845, 9.231, 12.944], [3.636, 7.125, 18.382], [0.116, 2.577, 23.321], [2.499, 2.733, 17.67], [3.929, 9.461, 19.482], [4.062, 4.325, 22.957], [5.359, 9.574, 23.326], [7.725, 6.408, 17.83], [8.496, 0.792, 17.128], [2.598, 0.826, 21.559], [6.309, 6.143, 19.691], [4.063, 7.824, 22.957], [4.292, 2.855, 18.694], [1.561, 7.352, 13.25], [7.746, 0.752, 18.887], [2.594, 4.33, 21.561], [0.115, 6.075, 23.322], [4.602, 6.884, 16.256], [0.069, 0.831, 21.363], [4.064, 0.824, 22.956], [9.475, 3.494, 15.393], [8.293, 1.145, 14.066], [7.846, 0.824, 21.569], [4.686, 0.869, 19.284], [2.917, 2.576, 23.372], [2.917, 6.078, 23.377], [5.064, 7.762, 13.017], [10.21, 8.02, 15.874], [6.35, 0.167, 15.233], [8.115, 0.261, 15.57], [6.771, 0.4, 13.475], [3.947, 6.288, 14.371], [5.784, 5.412, 17.234], [6.084, 4.248, 12.39], [3.003, 4.586, 17.148], [1.268, 2.648, 11.478], [0.863, 7.812, 17.869], [7.81, 8.086, 13.879], [4.099, 9.075, 16.618], [6.51, 2.302, 19.699], [9.574, 2.348, 14.081], [5.779, 9.501, 16.41], [8.854, 8.095, 17.707], [2.791, 0.753, 18.384], [0.731, 5.627, 15.233], [2.193, 6.418, 14.566]]}, "notes_on_the_results": {"known_limit": "Where our DFT code holds a lanthanide's 4f shell in the core, it uses pslibrary's PAW files with an added f projector. That projector was set by agreement with VASP, so a repeat in VASP isn't wholly independent. "}, "run_times": ["melt and quench of 2 cells with the learned potential PET-MAD, 64 runs (164 atoms): 3,241 to 6,886 s each on 4 vCPUs (AMD EPYC, Intel Xeon).", "r²SCAN relaxation in our DFT code, 128 runs (164 atoms): 120 to 968 s each on 16 vCPUs (AMD EPYC, Intel Xeon).", "HSE06 single point in our DFT code, 4 runs (164 atoms): 566 to 756 s each on 16 vCPUs (AMD EPYC, Intel Xeon)."]}